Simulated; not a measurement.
{"formula": "BaAu", "space_group": "Cmcm", "property": "relaxed structure and formation energy", "method": {"name": "r²SCAN", "program": "our DFT code", "known_error": "On alloys and other crystals with few anions or none in our tests, it missed measured formation enthalpies by 0.05 eV per atom and volumes by 1.5% on average. Its competing phases and elements may have used any of our builds. Put on one zero, their energies agreed within 0.13 meV per atom in nine of ten, but about one magnetic run in fifty ended in another state."}, "notes": ["A learned potential took the relaxation's first steps, and DFT finished it. No distortion of lower symmetry was looked for, except any that an order of spins or orbitals brings, so the crystal may be unstable against one.", "The values with spin–orbit coupling rest on a further run, with no atom moved. All the others leave it out.", "The hull is built from a list of measured and predicted phases of these elements, in the same method. Most of those were relaxed by a learned potential and then loosely by DFT, which in a few left the potential's cell as it was.", "In our tests the cohesive energies of 22 transition metals missed by 0.4 eV per atom on average, and a compound carries its elements' errors in proportion.", "The states at the Fermi level are averaged over about 0.1 eV.", "The formation energy is relative to bcc Ba and fcc Au."], "values": {"formation_energy_eV_per_atom": -0.785, "energy_above_hull_meV_per_atom": 0, "cohesive_energy_eV_per_atom": 3.52, "band_gap_eV": 0.0, "states_at_fermi_level_per_eV_per_atom": 0.74, "unenhanced_sommerfeld_coefficient_mJ_per_K2_per_mol_of_atoms": 1.74, "density_g_per_cm3": 8.23, "volume_Å3_per_atom": 33.71, "magnetic_order": "none", "formation_energy_with_spin_orbit_eV_per_atom": -0.777, "band_gap_with_spin_orbit_eV": 0.0, "states_at_fermi_level_with_spin_orbit_per_eV_per_atom": 0.73, "dimensions_of_bonding": 3, "is_polar": false, "nearest_neighbours_Å": {"Au–Au": 3.15, "Ba–Au": 3.41}, "neighbours": {"Ba": "7 Au (4 at 3.41, 2 at 3.43 and 1 at 3.46 Å)", "Au": "2 Au at 3.15 Å and 7 Ba (4 at 3.41, 2 at 3.43 and 1 at 3.46 Å)"}, "lowest_mixture_of_other_formulas": [{"formula": "Ba5Au6", "space_group": "Cmmm", "share_of_atoms": 0.55, "formation_energy_eV_per_atom": -0.793, "structure_is_from": "Alexandria"}, {"formula": "Ba5Au4", "space_group": "P2_1/c", "share_of_atoms": 0.45, "formation_energy_eV_per_atom": -0.713, "structure_is_by_analogy": true}], "energy_above_that_mixture_meV_per_atom": -28}, "measured": ["Measured on BaAu (Pnma): volume 32.83 Å³/atom (diffraction)."], "structure": {"cell": {"a": 4.467, "b": 12.116, "c": 4.983}, "sites": [["Ba", "4c", 0, 0.1348, 0.25], ["Au", "4c", 0, 0.4204, 0.25]], "relaxed_in": "r²SCAN", "before_relaxation": {"source": "a calculated one from the Alexandria database", "space_group": "Cmcm", "cell": {"a": 4.463, "b": 12.234, "c": 5.094}, "sites": [["Ba", "4c", 0, 0.1348, 0.25], ["Au", "4c", 0, 0.4196, 0.25]]}}, "repeats": [{"of": "relaxation and ground state", "report": ["VASP relaxed BaAu again in r²SCAN, from our DFT code's structure but with its own starting spins, with VASP's own PAW files and energies of the elements. Our DFT code's values are in brackets.", "It has space group Cmcm, with a = 4.459 Å (4.467 Å), b = 12.151 Å (12.116 Å), c = 4.981 Å (4.983 Å), and no atom shifted by more than 0.012 Å within the cell.", "Formation energy: −0.789 eV per atom (−0.785).", "Volume: 33.73 Å³ per atom (33.71).", "Gap: 0.00 eV (0.00)."], "run_times": {"this_calculation": ["The learned potential PET-OMat, finite-difference Hessian to precondition DFT's relaxation, 3 runs (4 atoms): 8 to 10 s each on 4 vCPUs (AMD EPYC), summing to 28 s."]}}], "notes_on_the_results": {"notes": ["Another structure of this formula, a measured one (COD 1510584) in space group Pnma, lies 3 meV per atom below the crystal, which counts as a tie, and has nearly the same volume.", "The relaxed crystal is itself among the listed phases, one built by analogy with a form of CaAu.", "No lower state came from starting with parallel or opposed spins."]}, "run_times": {"relaxation_and_ground_state": ["The learned potential PET-MAD, first guess at the structure, which DFT may not use (4 atoms): 14 s on 4 vCPUs (AMD EPYC).", "Our DFT code, r²SCAN single point, 10 runs: from 6 s (4 atoms, 240 k-points, light settings) to 27 s (8 atoms, 120 k-points, spin-polarised, light settings) on 4 vCPUs, summing to 2.6 min.", "Our DFT code, r²SCAN relaxation (4 atoms, 270 k-points, 6 steps): 15 s on 4 vCPUs (AMD EPYC).", "Our DFT code, r²SCAN relaxation (4 atoms, 1,600 k-points, 6 steps): 19 s on 16 vCPUs (AMD EPYC).", "Our DFT code, r²SCAN single point with band energies (4 atoms, 320 k-points, bands at 284 k-points): 15 s on 4 vCPUs (AMD EPYC).", "Our DFT code, r²SCAN single point with density of states (4 atoms, 1,296 k-points): 12 s on 16 vCPUs (AMD EPYC).", "Our DFT code, r²SCAN+SOC single point with density of states (4 atoms, 1,296 k-points): 26 s on 16 vCPUs (AMD EPYC).", "Together these used 28 vCPU-minutes."]}}